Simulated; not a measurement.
{"formula": "FeSb2S4", "space_group": "Pnma", "property": "relaxed structure and ground state", "method": {"name": "rev-vdW-DF2", "program": "VASP 6.6.1", "in_general": "The crystal is relaxed with density functional theory in VASP, a plane-wave PAW code, using rev-vdW-DF2, a nonlocal van der Waals functional, with spin. DFT starts from a learned potential's guess (PET-MAD or PET-OMat) where that lies near the starting structure, and from the starting structure too where the guess goes far. A few collinear magnetic orders are tried wherever a moment survives, and the relaxation keeps the starting symmetry unless such an order lowers it. All this is at 0 K, for perfectly ordered crystals, without zero-point energy, spin–orbit coupling or a Hubbard U. VASP gives the energies, forces and stresses, and our own optimiser moves the atoms and the cell, with the stress corrected for the finite cutoff."}, "structure": {"cell": {"a": 11.199, "b": 3.63, "c": 13.596}, "sites": [["Fe", "4c", 0.1688, 0.25, 0.1585], ["Sb", "4c", 0.0317, 0.25, 0.6102], ["Sb", "4c", 0.3508, 0.25, 0.4183], ["S", "4c", 0.0964, 0.25, 0.3091], ["S", "4c", 0.2156, 0.25, 0.7164], ["S", "4c", 0.2681, 0.25, 0.0133], ["S", "4c", 0.4391, 0.25, 0.5975]], "relaxed_in": "rev-vdW-DF2", "starting_structure": "a measured one from the Crystallography Open Database", "before_relaxation": {"space_group": "Pnma", "cell": {"a": 11.401, "b": 3.758, "c": 14.148}, "sites": [["Fe", "4c", 0.1834, 0.25, 0.1652], ["Sb", "4c", 0.0388, 0.25, 0.6145], ["Sb", "4c", 0.3554, 0.25, 0.4371], ["S", "4c", 0.078, 0.25, 0.3158], ["S", "4c", 0.1955, 0.25, 0.7298], ["S", "4c", 0.2764, 0.25, 0.0055], ["S", "4c", 0.4506, 0.25, 0.5954]]}}, "values": {"volume_Å3_per_atom": 19.74, "density_g_per_cm3": 5.14, "formation_energy_eV_per_atom": -0.308, "band_gap_eV": 0.17, "least_direct_gap_eV": 0.54, "magnetic_order": "none"}, "measured": ["Measured at an unlisted temperature: a = 11.401 Å, b = 3.758 Å and c = 14.148 Å (Lemoine et al., Acta Crystallographica C, 1991; COD 9011372). The relaxed volume is 8.8% smaller. In the measured cell, the relaxed fractional coordinates put every atom within 0.30 Å of its measured place. One Fe atom's 6 nearest S in the measured crystal lie at a mean of 2.53 Å, and in the relaxed one the same atoms lie at a mean of 2.31 Å. One Sb atom's 3 nearest S in the measured crystal lie at a mean of 2.48 Å, and in the relaxed one the same atoms lie at a mean of 2.55 Å. Either the calculation or the measurement may be at fault, since published coordinates are often much less sure than the cell."], "notes_on_the_results": {"notes": ["Relaxed FeSb₂S₄: space group Pnma, 28 atoms in the primitive cell, 19.74 Å³ per atom, 5.14 g/cm³", "Neighbours: Fe has 6 S at 2.20 to 2.36 Å [FeS₆ octahedron, angles 79 to 102°]. Sb1 has 5 S (1 at 2.52, 2 at 2.56 and 2 at 3.17 Å) [SbS₃ trigonal pyramid; 1 more S at 3.40 Å]. Sb2 has 6 S (3 at 2.59 to 2.63 and 3 at 2.98 to 3.21 Å) [2 more S at 3.37 Å]. S1 has 1 Fe at 2.20 Å and 3 Sb (2 at 2.56 and 1 at 3.21 Å). S2 has 2 Fe at 2.36 Å and 1 Sb at 2.52 Å. S3 has 1 Fe at 2.27 Å and 4 Sb (2 at 2.59 and 2 at 3.17 Å). S4 has 2 Fe at 2.33 Å (102° apart) and 3 Sb (1 at 2.63 and 2 at 2.98 Å). The shortest Sb–Sb distance is 3.58 Å, Fe–Fe 3.63 Å and Fe–Sb 3.71 Å.", "Formation energy: −0.308 eV per atom, from ferromagnetic bcc Fe (space group Im-3m), rhombohedral Sb (space group R-3m) and orthorhombic S₈ (space group Fddd).", "Magnetism: no moments.", "This is the lowest state found from 15 collinear starts. With each relaxed and with the full k-points, this state lies 305 meV per Fe below parallel spins.", "Band gap (rev-vdW-DF2): 0.17 eV, indirect, from Γ to a point near k = (0.39, 0.47, 0.06). The least direct gap is 0.54 eV, at a point near k = (0, 0.08, 0). Here k is in the reciprocal axes of the conventional cell."]}, "run_times": {"this_calculation": ["The learned potential PET-OMat, first guess at the structure, which DFT may not use (28 atoms): 8 s on 4 vCPUs (Intel Xeon).", "VASP, rev-vdW-DF2 single point, 20 runs: from 4.8 min (28 atoms, 8 k-points, spin-polarised, light settings) to 50 min (56 atoms, 24 k-points, spin-polarised, light settings) on 32 vCPUs, summing to 6.4 h.", "The learned potential PET-OMat, finite-difference Hessian to precondition DFT's relaxation, 9 runs: from 14 s to 25 s (both of those: 28 atoms) on 4 vCPUs, summing to 2.6 min.", "VASP, rev-vdW-DF2 relaxation, 8 runs: from 12 min (28 atoms, 20 k-points, 4 steps) to 7.8 h (56 atoms, 24 k-points, spin-polarised, 7 steps) on 32 vCPUs, summing to 22 h.", "VASP, rev-vdW-DF2 relaxation, unconverged (28 atoms, 40 k-points, spin-polarised, 26 steps): 9.7 h on 32 vCPUs (Intel Xeon).", "VASP, rev-vdW-DF2 single point with band energies (28 atoms, 40 k-points, bands at 148 k-points): 60 min on 32 vCPUs (Intel Xeon).", "Together these used 1261 vCPU-hours."]}}